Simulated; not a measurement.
{"formula": "WMoTe3Se", "space_group": "P3m1", "property": "effective masses", "method": {"name": "r²SCAN+rVV10 without spin–orbit coupling or phonons, as the bare bands' conductivity masses, averaged over each edge's carriers at 300 K", "program": "The DFT code and BoltzTraP2 26.3.1", "known_error": "In our tests on two lead chalcogenides, of whose gaps spin–orbit coupling takes much, masses without it were about four times the measured ones or more."}, "notes": ["A carrier's mass is the harmonic mean over directions.", "The distance to the next band is the least at one k-point, among the states within 0.1 eV of the edge.", "Values are capped at 50 mₑ. A heavier mass is only rough, and the interpolation's noise can make it far too light.", "The remaining notes are on the crystal's structure and ground state.", "With spin–orbit coupling a gap in r²SCAN+rVV10 is usually too narrow, so it needn't be nearer the real one than the gap without."], "caution": "Some of these results are doubtful; see the notes after them.", "values": {"electron_mass_mₑ": 0.68, "electron_masses_by_direction_mₑ": {"in the ab plane": 0.45, "along c": "over 50"}, "electron_density_of_states_mass_mₑ": 1.2, "effective_density_of_conduction_states_at_300_K_per_cm3": 3.3e+19, "conduction_bottom_at": "K", "distance_to_the_next_conduction_band_eV": 0.92, "hole_mass_mₑ": 0.77, "hole_masses_by_direction_mₑ": {"in the ab plane": 0.51, "along c": "over 50"}, "hole_density_of_states_mass_mₑ": 1.2, "effective_density_of_valence_states_at_300_K_per_cm3": 3.4e+19, "valence_top_at": "K", "distance_to_the_next_valence_band_eV": 0.11}, "structure": {"cell": {"a": 3.478, "c": 27.858}, "sites": [["W", "1a", 0, 0, 0], ["W", "1b", "1/3", "2/3", 0.2573], ["Mo", "1a", 0, 0, 0.5001], ["Mo", "1b", "1/3", "2/3", 0.7429], ["Te", "1a", 0, 0, 0.1918], ["Te", "1a", 0, 0, 0.3227], ["Te", "1a", 0, 0, 0.6777], ["Te", "1a", 0, 0, 0.8082], ["Te", "1b", "1/3", "2/3", 0.0655], ["Te", "1b", "1/3", "2/3", 0.9345], ["Se", "1b", "1/3", "2/3", 0.4425], ["Se", "1b", "1/3", "2/3", 0.5577]], "relaxed_in": "r²SCAN+rVV10", "starting_structure": "a calculated one from the Alexandria database"}, "ground_state": {"method": "r²SCAN+rVV10", "program": "dft", "energy_above_hull_meV_per_atom": 51, "magnetic_order": "none"}, "notes_on_the_results": {"notes": ["Spin–orbit coupling, which is left out, takes much of HSE06's gap, so the real masses may be far from these, and even several times lighter.", "Electrons, whose edge lies at K: 0.45 mₑ in the ab plane and over 100000 along c, with a harmonic mean of 0.68. Their density-of-states mass, with all bands and valleys, is 1.21 mₑ. At the edge's own wavevector, the next band lies 0.97 eV higher. Among the states within 0.1 eV of the edge, that vertical distance falls to about 0.92 eV.", "Holes, whose edge lies at K: 0.51 mₑ in the ab plane and 70 along c, with a harmonic mean of 0.77. Their density-of-states mass, with all bands and valleys, is 1.22 mₑ. At the edge's own wavevector, the next band lies 0.13 eV lower. Among the states within 0.1 eV of the edge, that vertical distance falls to about 0.11 eV.", "Spin–orbit coupling may invert these bands, which would make these masses false.", "The remaining notes are on the crystal's structure and ground state.", "In r²SCAN+rVV10, a gap as narrow as this crystal's is often half the real one, or less."]}, "run_times": {"this_property": ["r²SCAN+rVV10 single point with band energies, 5 runs (12 atoms, 144 k-points): from 8 s (bands at 27 k-points) to 1.9 min (bands at 320 k-points) on 16 vCPUs, summing to 4.0 min.", "r²SCAN+rVV10 single point with band energies (12 atoms, 144 k-points, bands at 1 k-point): 38 s on 4 vCPUs (Intel Xeon).", "BoltzTraP2, band interpolation and Boltzmann transport (12 atoms, 4 bands, 111 irreducible k-points): 5 s on 4 vCPUs (AMD EPYC).", "Together these used 68 vCPU-minutes."]}}